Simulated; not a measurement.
{"formula": "BaCuAg", "space_group": "I-4m2", "property": "Bader charges", "method": {"name": "r²SCAN, with Bader's analysis of the density", "program": "our DFT code", "known_error": "In our tests on over 100 crystals, our DFT code's and VASP's mean charges of an element differed by 0.01 e in the median, and by about 0.3 e at most, in perchlorates, where our DFT code's match a calculation with all the electrons."}, "notes": ["A Bader charge is not an oxidation state: in a salt it's usually smaller, and in an alloy it also counts how the atoms share the space.", "Our own script averages the atoms' charges, and gives any maximum of the density on a bond between two like atoms of a non-metal or metalloid to those atoms.", "Electrons between the atoms, as in an electride, count as an atom's unless the density has a maximum there."], "values": {"mean_charges_e": {"Ba": 1.24, "Cu": -0.52, "Ag": -0.72}, "mean_basin_volumes_Å3": {"Ba": 28.8, "Cu": 23.9, "Ag": 29.4}}, "structure": {"cell": {"a": 4.52, "c": 16.046}, "sites": [["Ba", "2a", 0, 0, 0], ["Ba", "2c", 0, 0.5, 0.25], ["Cu", "4e", 0, 0, 0.4242], ["Ag", "4f", 0, 0.5, 0.6622]], "relaxed_in": "r²SCAN", "starting_structure": "a calculated one from the Alexandria database"}, "ground_state": {"method": "r²SCAN", "program": "our DFT code", "energy_above_hull_meV_per_atom": 54, "magnetic_order": "none"}, "run_times": {"this_property": ["Our DFT code, r²SCAN single point with Bader charges (6 atoms, 512 k-points): 21 s on 4 vCPUs (Intel Xeon)."]}}